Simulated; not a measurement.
{"subject": "ZnTe with Ga on 3.12% of the Zn sites (5.6×10²⁰ cm⁻³)", "series": ["Dopants on 3.12% of the Zn sites of ZnTe (5.6×10²⁰ cm⁻³)", "Ga on Zn in ZnTe"], "host": {"name": "ZnTe", "space_group": "F-43m", "conventional_vectors_ang": {"a": [6.081, 0.0, 0.0], "b": [0.0, 6.081, 0.0], "c": [0.0, 0.0, 6.081]}, "about": "Its lattice was relaxed beforehand in our DFT code, with r²SCAN+rVV10.", "conduction_edge_at": "Γ", "valence_edge_at": "Γ"}, "cell": {"about": "One neutral dopant in a periodic cell with the undoped lattice, so the dopants form an ordered array, all of them substitutional, with no pairs, clusters or compensating defects. It doesn't show whether so much can be dissolved, or how much of it would be active in a real sample. In particular, one neutral dopant can't form a negative DX centre by taking another's electron.", "formula": "Zn31Te32Ga", "nearest_dopants_apart_ang": 12.2, "vectors_ang": [[12.163, 0.0, 0.0], [0.0, 12.163, 0.0], [0.0, 0.0, 12.163]]}, "structure": {"method": "r²SCAN in VASP 6.6.1 (our patched build), on a k-mesh of 3×3×3, through Γ, with our own optimiser. PBEsol first relaxed 6 starts with no symmetry in a cell of 64 atoms: the dopant on its site, with its neighbours moved out or in, with a bond broken in either of two ways, and shaken. r²SCAN then relaxed the lowest few there, each with the symmetry that it nearly had, and the best once more with no symmetry and a bond stretched. A form with less symmetry is taken only if it's lower by about 0.03 eV. In r²SCAN, a dopant whose valence differs from the replaced atom's began with a moment, and unless one is given lost it, or was lower without it. A hybrid's own relaxation, which wasn't run, might trap a carrier that this leaves free.", "site": "Zn site, beside 4 Te", "point_group": "-43m", "keeps_the_site's_symmetry": true, "dopant's_move_ang": 0.0, "bonds_ang": ["Te 2.759", "Te 2.759", "Te 2.759", "Te 2.759"], "moment_bohr_magnetons": 0.93, "the_replaced_atom's_bonds_ang": ["Te 2.633", "Te 2.633", "Te 2.633", "Te 2.633"], "atoms_near_the_dopant_ang": ["Ga 0.000 0.000 0.000", "Te 1.593 1.593 1.593", "Te 1.593 -1.593 -1.593", "Te -1.593 1.593 -1.593", "Te -1.593 -1.593 1.593"]}, "lattice_strain": {"method": "r²SCAN in VASP 6.6.1 (our patched build): the doped cell's stress, less the undoped cell's and corrected for the plane waves' cutoff and the forces left on its atoms, over the host's stiffness. This is the strain that would free the cell, to first order, averaged over the dopant's orientations. It includes the free carriers' own effect. The bands below are at the undoped lattice, and the gap's further change is the undoped host's under this strain, in r²SCAN.", "known_error": "Against measured lattices, for 17 dopants in Si, Ge, diamond, GaAs, GaSb and two oxides, the median error in the strain over the dopants' density was 0.25 Å³, or 9%, with every sign right, which passed our check. In those oxides, Nb's in SrTiO₃ was 1% too large, and Sn's in In₂O₃ 37% too small. It has no layered host.", "mean_linear_strain_percent": 0.212, "linear_strain_over_the_dopants'_density_ang3": 3.81, "gap's_further_change_eV": -0.033}, "bands": {"method": "Each method is a self-consistent run in VASP 6.6.1 (our patched build) on the structure above, with a Gaussian smearing of 0.08 eV and no spin–orbit coupling. Our own script unfolds its orbitals by projecting them on the host's Bloch states. A doped cell's band edge is where most of the weight of the host's edge state has gone, so the dopant's own states may lie in the gap beyond it. Where the dopant splits degenerate states, an edge or valley is the mean of those that fold onto one k-point of the cell. Changes are from the same cell with no dopant, and an edge's own shift is against the mean potential at the cores of the host's atoms beyond the dopant's neighbours. A share on an atom is that of the weight within all the atoms' spheres. Carriers count as free where over half of their orbital (or 35%, if that gives a whole number of them) lies on the host's few states nearest the edge, or nearly all on its nearest dozen, and the edge itself holds some. Two filled orbitals that share one such state evenly count as one. The plane waves reach 430 eV, with the PAW files Ga_d_GW, Te_GW and Zn_GW. Levels are from the doped cell's valence edge, and their ranges are over the k-points that were run. The dopant's own are the states with over a quarter of their weight on it, within the energies that were looked at. For these levels, an edge that isn't well defined is taken as the undoped cell's, aligned by the potential at the cores, or, in a cell with no free carriers or partly filled band, as its lowest empty level, if that is higher.", "known_error": "Which of a dopant's carriers are bound, and its own levels, weren't checked against measurements, and one dopant in a cell can't be a mixture of charge states. Mo on 6.25% of In₂O₃'s In sites has no free electrons here in HSE06, though measured Mo-doped films have 2 to 5×10²⁰ cm⁻³. In our tests on F in ZnO and Al in Si, a cutoff of 620 eV with finer grids moved the meta-GGAs' change of gap, Fermi level and mass by at most 1%. For Al in 54 atoms of Si, a finer k-mesh moved HSE06's by 3%, 1% and under 1%. The array's shape matters. For 147 dopants in two shapes of cell, scaled to one concentration, r²SCAN's change of gap differed by a median of 0.012 eV (28% of it), and for one in ten by over 0.04 eV, or more than its own size.", "r²SCAN, a meta-GGA": {"k_mesh": "5×5×5, through Γ", "spin": "It was started with a moment, and the array's moments are all parallel. An edge's level is the two spins' mean.", "outcome": "The dopant mixes so strongly with the host's conduction band that its electrons are neither clearly free nor clearly bound, so they are given no number, Fermi level or mass.", "moment_bohr_magnetons": {"cell": 0.95, "in_the_dopant's_sphere": 0.24, "in_its_neighbours'": 0.38}, "undoped_gap_eV": 1.862, "conduction_edge": {"note": "It isn't well defined, since the dopant spreads its weight over levels that lie well apart.", "split_in_the_minority_spin_between": [{"shift_eV": -0.306, "weight_percent": 37}, {"shift_eV": 0.085, "weight_percent": 60}]}, "valence_edge": {"shift_eV": -0.012, "weight_kept_percent": 100, "on_the_dopant_percent": 0.3, "minority_spin_over_majority_eV": 0.011}, "gap_between_the_cell's_filled_and_empty_bands_at_the_k_points_run_eV": -0.095, "next_valleys": [{"band": "conduction", "at": "L", "from_the_edge_when_undoped_eV": 0.355, "change_eV": null}], "impurity_bands_in_the_gap": [{"spin": "majority", "mean_eV": 1.58, "range_eV": [1.25, 1.66], "filled_percent": 97, "on_the_dopant_percent": 30, "on_its_neighbours_percent": 49, "can_hold_electrons": 1}], "dopant's_own_levels": [{"shell": "s", "lies": "in the gap", "spin": "majority", "mean_eV": 1.58, "range_eV": [1.25, 1.66], "filled_percent": 97, "on_the_dopant_percent": 30}, {"shell": "s", "lies": "in the conduction band", "spin": "minority", "mean_eV": 1.96, "range_eV": [1.75, 2.06], "filled_percent": 2, "on_the_dopant_percent": 30}], "energies_looked_at_eV": [-1.0, 3.3], "notes": ["The cell's own gap is negative, as its filled and empty bands overlap."]}, "TASK, a meta-GGA made for band gaps": {"k_mesh": "5×5×5, through Γ", "spin": "It was started with a moment, and the array's moments are all parallel. An edge's level is the two spins' mean.", "outcome": "It gives no free carriers.", "moment_bohr_magnetons": {"cell": 1.0, "in_the_dopant's_sphere": 0.32, "in_its_neighbours'": 0.39}, "undoped_gap_eV": 2.639, "conduction_edge": {"note": "It isn't well defined, since the dopant spreads its weight over levels that lie well apart.", "split_in_the_minority_spin_between": [{"shift_eV": -0.504, "weight_percent": 22}, {"shift_eV": 0.038, "weight_percent": 74}]}, "valence_edge": {"shift_eV": -0.015, "weight_kept_percent": 100, "on_the_dopant_percent": 0.2, "minority_spin_over_majority_eV": 0.013}, "gap_between_the_cell's_filled_and_empty_bands_at_the_k_points_run_eV": 0.248, "next_valleys": [{"band": "conduction", "at": "L", "from_the_edge_when_undoped_eV": 0.259, "change_eV": null}], "conduction_band_at_the_level_that_one_electron_for_each_dopant_would_reach": {"slope_over_the_undoped_band's": 0.96, "at_each_pair_of_k_points": [0.95, 0.97], "with_only_the_seven_nearest_put_down_to_the_array": 0.95, "with_the_array's_own_slowing": 0.92, "weight_kept_percent": 87, "on_the_dopant_percent": 1.0, "mostly_in_its_shell": "s", "on_the_replaced_atom_when_undoped_percent": 1.7}, "impurity_bands_in_the_gap": [{"spin": "majority", "mean_eV": 1.83, "range_eV": [1.57, 1.9], "filled_percent": 100, "on_the_dopant_percent": 31, "on_its_neighbours_percent": 51, "can_hold_electrons": 1}, {"spin": "minority", "mean_eV": 2.45, "range_eV": [2.15, 2.54], "filled_percent": 0, "on_the_dopant_percent": 34, "on_its_neighbours_percent": 46, "can_hold_electrons": 1}], "dopant's_own_levels": [{"shell": "s", "lies": "in the gap", "spin": "majority", "mean_eV": 1.83, "range_eV": [1.57, 1.9], "filled_percent": 100, "on_the_dopant_percent": 31}, {"shell": "s", "lies": "in the gap", "spin": "minority", "mean_eV": 2.45, "range_eV": [2.15, 2.54], "filled_percent": 0, "on_the_dopant_percent": 34}], "energies_looked_at_eV": [-1.1, 4.0]}, "LAK, a meta-GGA made for gaps and bonding": {"k_mesh": "5×5×5, through Γ", "spin": "It was started with a moment, and the array's moments are all parallel. An edge's level is the two spins' mean.", "outcome": "It gives no free carriers.", "moment_bohr_magnetons": {"cell": 0.99, "in_the_dopant's_sphere": 0.27, "in_its_neighbours'": 0.39}, "undoped_gap_eV": 2.136, "conduction_edge": {"note": "It isn't well defined, since the dopant spreads its weight over levels that lie well apart.", "split_in_the_minority_spin_between": [{"shift_eV": -0.313, "weight_percent": 31}, {"shift_eV": 0.054, "weight_percent": 66}]}, "valence_edge": {"shift_eV": -0.01, "weight_kept_percent": 100, "on_the_dopant_percent": 0.3, "minority_spin_over_majority_eV": 0.012}, "gap_between_the_cell's_filled_and_empty_bands_at_the_k_points_run_eV": 0.142, "next_valleys": [{"band": "conduction", "at": "L", "from_the_edge_when_undoped_eV": 0.255, "change_eV": null}], "conduction_band_at_the_level_that_one_electron_for_each_dopant_would_reach": {"slope_over_the_undoped_band's": 0.96, "at_each_pair_of_k_points": [0.93, 0.98], "with_only_the_seven_nearest_put_down_to_the_array": 0.94, "with_the_array's_own_slowing": 0.86, "weight_kept_percent": 81, "on_the_dopant_percent": 1.5, "mostly_in_its_shell": "s", "on_the_replaced_atom_when_undoped_percent": 1.7}, "impurity_bands_in_the_gap": [{"spin": "majority", "mean_eV": 1.61, "range_eV": [1.31, 1.69], "filled_percent": 100, "on_the_dopant_percent": 30, "on_its_neighbours_percent": 50, "can_hold_electrons": 1}], "dopant's_own_levels": [{"shell": "s", "lies": "in the gap", "spin": "majority", "mean_eV": 1.61, "range_eV": [1.31, 1.69], "filled_percent": 100, "on_the_dopant_percent": 30}, {"shell": "s", "lies": "in the conduction band", "spin": "minority", "mean_eV": 2.2, "range_eV": [1.83, 2.31], "filled_percent": 0, "on_the_dopant_percent": 31}], "energies_looked_at_eV": [-1.0, 3.4]}, "no_result": {"HSE06": "It wasn't run in this cell."}, "agreement": "The methods that give one agree on the number of free carriers."}, "run_times": ["PBEsol relaxation of a doped cell in VASP, 6 runs (64 atoms): 245 to 595 s each on 16 vCPUs (AMD EPYC, Intel Xeon).", "r²SCAN relaxation of a doped cell in VASP, 2 runs (64 atoms): 1,531 to 10,619 s each on 32 vCPUs (AMD EPYC).", "r²SCAN stress of the doped cell in VASP (64 atoms): 3,393 s on 32 vCPUs (AMD EPYC).", "r²SCAN stress of the undoped cell in VASP (64 atoms): 1,825 s on 32 vCPUs (Intel Xeon).", "r²SCAN bands of the doped cell in VASP (64 atoms): 3,098 s on 32 vCPUs (AMD EPYC).", "r²SCAN bands of the undoped cell in VASP (64 atoms): 1,774 s on 32 vCPUs (Intel Xeon).", "TASK bands of the doped cell in VASP (64 atoms): 7,212 s on 32 vCPUs (Intel Xeon).", "TASK bands of the undoped cell in VASP (64 atoms): 1,918 s on 32 vCPUs (AMD EPYC).", "LAK bands of the doped cell in VASP (64 atoms): 1,692 s on 32 vCPUs (AMD EPYC).", "LAK bands of the undoped cell in VASP (64 atoms): 1,054 s on 32 vCPUs (Intel Xeon)."]}